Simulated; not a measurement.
{"formula": "Ta4Ir5Al", "space_group": "Pmmm", "property": "plasma frequency and Fermi velocity", "method": {"name": "r²SCAN", "program": "The DFT code and BoltzTraP2 26.3.1", "known_error": "In our tests on 28 metals, its plasma frequencies missed the measured ones by 13% in the median and were mostly too high, most of all in the magnets Fe and FeSn, at 1.7 and 2.6 times the measured."}, "notes": ["BoltzTraP2 interpolated the bands from 1596 irreducible k-points. The sums over the Fermi surface are at 300 K, without spin–orbit coupling. The plasma frequency is Drude's, unscreened. All electrons are taken to have one mean free path λ, which isn't calculated. Correlations that make electrons heavier are left out."], "structure": {"cell": {"a": 2.859, "b": 3.759, "c": 14.441}, "sites": [["Ta", "2q", 0, 0, 0.0996], ["Ta", "2q", 0, 0, 0.3035], ["Ir", "1f", 0.5, 0.5, 0], ["Ir", "2t", 0.5, 0.5, 0.2012], ["Ir", "2t", 0.5, 0.5, 0.4046], ["Al", "1c", 0, 0, 0.5]], "relaxed_in": "r²SCAN", "starting_structure": "a calculated one from the Alexandria database"}, "values": {"plasma_frequency_eV": 5.84, "rms_fermi_velocity_1e5_m_per_s": 5.61, "resistivity_times_mean_free_path_1e-16_ohm_m2": 8.92, "lowest_plasma_frequency_eV": 3.25, "highest_plasma_frequency_eV": 7.18, "resistivity_times_mean_free_path_along_best_axis_1e-16_ohm_m2": 5.82, "resistivity_times_mean_free_path_along_worst_axis_1e-16_ohm_m2": 27.2}, "ground_state": {"method": "r²SCAN", "program": "dft", "energy_above_hull_meV_per_atom": 72, "magnetic_order": "none"}, "notes_on_the_results": {"notes": ["The plasma frequency is 7.18 eV along a, 6.35 along b and 3.25 along c, with a root mean square of 5.84. On their own k-mesh, these sums have 0.65 states per eV and atom at the Fermi level.", "The resistivity times λ is 5.82 × 10⁻¹⁶ Ω m² along a, 7.82 along b and 27.2 along c, with a harmonic mean of 8.92."]}, "run_times": {"this_property": ["r²SCAN single point with band energies, 8 runs (10 atoms, 280 k-points): from 6 s (bands at 106 k-points) to 23 s (bands at 624 k-points) on 16 vCPUs, summing to 2.1 min.", "BoltzTraP2, band interpolation and Boltzmann transport, 4 runs (10 atoms, 11 bands): from 6 s (106 irreducible k-points) to 23 s (1,596 irreducible k-points) on 4 vCPUs (AMD EPYC), summing to 48 s.", "Together these used 37 vCPU-minutes."]}}